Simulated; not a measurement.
{"reaction": "BCl2(NHMe) → BHCl2 + HN=CH2", "what": "β-Hydride elimination from NHMe in dichloro(methylamino)borane, in the gas", "ligands": {"NHMe": "methylamido"}, "about": "Each species is calculated as one uncharged molecule in vacuum, in its lowest form found, whatever its form in a real solid, liquid or vapour. Molecules are chosen to fill series, and some have never been made.", "series": ["β-Hydride elimination from NHMe in MCl2(NHMe), in the gas", "β-Hydride elimination from X in BCl2X, in the gas", "β-Hydride elimination from NHMe in B(NHMe)Z2, in the gas"], "method": {"program": "The DFT code, in Gaussian basis sets, with all electrons and scalar relativity (X2C).", "structures": "Shapes, conformers and spins were searched with the learned potential OrbMol-v2. The lowest few of each spin were then relaxed in PBE0-D3(BJ), which also gave the harmonic vibrations. That used x2c-TZVPPall on C and H, and the energies' basis on other atoms.", "energies": "Single points on those structures, each with a search for lower electronic states, in x2c-TZVPPall (quadruple zeta from K on) with added diffuse functions, and with no counterpoise correction. Open shells are unrestricted, and so is a singlet where that lowers it. Each species has the spin that is lowest in ωB97M-V, which is the main method. ωB97M(2) is a double hybrid.", "CCSD(T)": "On restricted Hartree–Fock orbitals, in x2c-TZVPPall, plus MP2's change on going to x2c-QZVPPall with added diffuse functions. Hf to Hg instead have cc-pwCVTZ-PP and cc-pwCVQZ-PP, with core potentials. The valence is correlated, with any shells just under it, and the rest is frozen. It isn't extrapolated to a complete basis.", "thermal_terms": "An ideal gas at 1 bar, of rigid rotors with PBE0-D3(BJ)'s unscaled harmonic vibrations. The entropy of modes under about 100 cm⁻¹ is damped by Grimme's formula. Only one conformer counts, so entropies and free energies of floppy molecules are rough. All the methods share these terms, and the spin–orbit shift.", "charges_and_bond_orders": "Intrinsic charges and spin populations come from the DFT code's own form of intrinsic atomic orbitals, and bond orders are Wiberg–Mayer indices in similar orbitals.", "spin_orbit_coupling": "Only degenerate radicals' first-order lowering is counted, from their PBE0 orbitals, or for a free atom from the DFT code's built-in PBE atom."}, "check_against_measurements": "This kind of step is unchecked, as the check had no such case. On 16 measured enthalpies of reductive elimination (of H2, CH4, SiH4 or a halogen, mostly from groups 13 and 14), ωB97M-V is off by a mean of 11 kJ/mol (3.7%), and passes the marks that were set beforehand.", "check_of_the_search": "Of 139 random reactions that were searched again, with 2.5 times the effort and other random starts, 0 of 263 species and 2 of 32 saddles came out over 4 kJ/mol lower. The largest fall in a barrier was 41 kJ/mol (13%). The reaction enthalpies moved by a mean of 0.1 kJ/mol (0.04%). That leaves out 1 whose repeat hadn't ended.", "products_less_reactants": {"enthalpy_at_298_K_kJ_per_mol": {"ωB97M-V": 243.3, "PBE0-D3(BJ)": 257.0, "r²SCAN-D4": 249.5, "ωB97M(2)": 243.2, "CCSD(T)": 235.8}, "agreement": "The 5 values agree on its sign. They span 21 kJ/mol, or 9% of ωB97M-V's.", "its_parts_kJ_per_mol": {"ωB97M-V electronic energy": 260.2, "spin–orbit shift": 0.0, "PBE0-D3(BJ) zero-point energy": -20.0, "heating to 298 K": 3.2}, "PBE0-D3(BJ)_entropy_at_298_K_J_per_mol_K": 161, "ωB97M-V_Gibbs_energy_at_1_bar_kJ_per_mol": {"298 K": 195, "500 K": 163, "700 K": 131}, "D3(BJ)_dispersion's_part_of_PBE0's_value_kJ_per_mol": 7.8}, "barrier": {"path": "One step, in the reactant's spin, in which a hydrogen moves from the ligand's β carbon to the centre, through a four-membered ring. No other mechanism was searched, and one may be faster.", "search": "It's the lowest found in 16 tries with the learned potential OrbMol-v2, refined in PBE0-D3(BJ). It was followed downhill to both sides in PBE0-D3(BJ) too.", "check_against_measurements": "This reaction counts as unchecked, as the check had too few cases like it. A check on 9 measured activation energies (of β-hydride elimination from alkyls of B, Al and Ga, and of the decay of SiH4, Si2H6 and GeH4) missed its marks, as only 5 gave a saddle in PBE0. With ωB97M-V added for such saddles, 9 of the same cases give one, and ωB97M-V is off by a mean of 10 kJ/mol (6.3%), and most on Si2H6, whose saddle lies under its products. Its changes between like molecules are 83% off, and too few are clear for a verdict.", "from_the_separate_reactants_to_the_saddle_without_tunnelling": {"enthalpy_at_298_K_kJ_per_mol": {"ωB97M-V": 273.4, "PBE0-D3(BJ)": 271.0, "r²SCAN-D4": 266.7, "ωB97M(2)": 277.6, "CCSD(T)": 276.7}, "agreement": "The 5 values agree on its sign. They span 11 kJ/mol, or 4% of ωB97M-V's.", "its_parts_kJ_per_mol": {"ωB97M-V electronic energy": 286.3, "spin–orbit shift": 0.0, "PBE0-D3(BJ) zero-point energy": -11.0, "heating to 298 K": -1.9}, "PBE0-D3(BJ)_entropy_at_298_K_J_per_mol_K": -8, "ωB97M-V_Gibbs_energy_at_1_bar_kJ_per_mol": {"298 K": 276, "500 K": 277, "700 K": 279}, "D3(BJ)_dispersion's_part_of_PBE0's_value_kJ_per_mol": -1.6}, "saddle_in_PBE0-D3(BJ)": {"imaginary_wavenumber_cm⁻¹": 449, "breaking": [{"bond": "C–H", "length_Å": 1.895, "order": 0.11}, {"bond": "B–N", "length_Å": 1.634, "order": 0.67}], "forming": [{"bond": "B–H", "length_Å": 1.252, "order": 0.76}], "moving_hydrogen's_intrinsic_charge_e": 0.03, "centre's_intrinsic_charge_e": 0.04, "atoms_Å": "B 0.000 0.000 0.000; Cl 0.566 -1.034 1.367; Cl -1.768 0.411 -0.123; C 1.459 0.921 -1.006; N 0.772 1.440 -0.019; H 2.208 0.171 -0.769; H 1.443 1.314 -2.023; H 0.289 -0.568 -1.078; H 0.142 2.177 -0.312"}}, "rates": {"method": "Transition-state theory for this one path, with no tunnelling or recrossing. It's capped where the step or its reverse would outrun the collisions of hard spheres 5 Å across. It's the forward rate alone, in the high-pressure limit, so a small molecule at a reactor's pressure can be far slower, and a surface far faster. The rates aren't checked against measurements, and an error of 10 kJ/mol changes one 8-fold at 300 °C. The methods share their entropies, whose error can be tenfold too, and isn't in the spread.", "200 °C": {"log10_of_the_rate_per_s": {"ωB97M-V": -17.6, "PBE0-D3(BJ)": -17.3, "r²SCAN-D4": -16.9, "ωB97M(2)": -18.1, "CCSD(T)": -18.0}, "spread_across_methods_in_powers_of_ten": 1.2, "in_ωB97M-V": {"set_by": "the saddle", "ΔH_kJ_per_mol": 273, "log10_of_the_prefactor_of_exp(−ΔH/RT)_per_s": 12.5}}, "300 °C": {"log10_of_the_rate_per_s": {"ωB97M-V": -12.3, "PBE0-D3(BJ)": -12.0, "r²SCAN-D4": -11.6, "ωB97M(2)": -12.6, "CCSD(T)": -12.6}, "spread_across_methods_in_powers_of_ten": 1.0, "in_ωB97M-V": {"set_by": "the saddle", "ΔH_kJ_per_mol": 272, "log10_of_the_prefactor_of_exp(−ΔH/RT)_per_s": 12.5}}, "400 °C": {"log10_of_the_rate_per_s": {"ωB97M-V": -8.5, "PBE0-D3(BJ)": -8.3, "r²SCAN-D4": -8.0, "ωB97M(2)": -8.8, "CCSD(T)": -8.7}, "spread_across_methods_in_powers_of_ten": 0.8, "in_ωB97M-V": {"set_by": "the saddle", "ΔH_kJ_per_mol": 272, "log10_of_the_prefactor_of_exp(−ΔH/RT)_per_s": 12.6}}}, "species": [{"species": "BCl2(NHMe)", "name": "dichloro(methylamino)borane", "formula": "CH4BCl2N", "spin": "singlet", "starts_relaxed": {"by the learned potential": 24, "by DFT, until clearly higher": 1}, "in_PBE0-D3(BJ)": {"bonds_to_the_centre": [{"ligand": "Cl", "count": 2, "distances_Å": {"B–Cl": 1.762}, "bond_order": 1.11, "relaxed_force_constant_N_per_m": 332, "ligand's_intrinsic_charge_e": -0.12}, {"ligand": "NHMe", "count": 1, "distances_Å": {"B–N": 1.383}, "bond_order": 1.33, "relaxed_force_constant_N_per_m": 687, "ligand's_intrinsic_charge_e": 0.0}], "angles_degrees": {"Cl–B–Cl": [119], "Cl–B–N": [119, 122]}, "centre's_charge_e": {"intrinsic": 0.24, "Bader": 2.13}, "dipole_moment_D": 3.02, "highest_filled_level_eV": -7.96, "orbital_gap_eV": 7.62, "zero_point_energy_kJ_per_mol": 164.2, "entropy_at_298_K_J_per_mol_K": 334, "strongest_harmonic_infrared_bands_[cm⁻¹,km/mol]": [[645, 81], [938, 254], [1158, 84], [1331, 92], [1568, 218]], "atoms_Å": "B 0.000 0.000 0.000; Cl 0.607 -1.648 0.145; Cl -1.576 0.389 0.696; C 2.015 0.888 -1.276; N 0.721 0.991 -0.641; H 2.737 1.561 -0.806; H 1.951 1.136 -2.338; H 2.384 -0.130 -1.183; H 0.300 1.905 -0.680"}}, {"species": "BHCl2", "name": "dichloroborane", "formula": "HBCl2", "spin": "singlet", "starts_relaxed": {"by the learned potential": 16, "by DFT, until clearly higher": 3}, "in_PBE0-D3(BJ)": {"bonds_to_the_centre": [{"ligand": "H", "count": 1, "distances_Å": {"B–H": 1.186}, "bond_order": 0.95, "relaxed_force_constant_N_per_m": 395, "ligand's_intrinsic_charge_e": 0.03}, {"ligand": "Cl", "count": 2, "distances_Å": {"B–Cl": 1.734}, "bond_order": 1.27, "relaxed_force_constant_N_per_m": 369, "ligand's_intrinsic_charge_e": -0.05}], "angles_degrees": {"Cl–B–Cl": [121], "Cl–B–H": [120]}, "centre's_charge_e": {"intrinsic": 0.07, "Bader": 2.01}, "dipole_moment_D": 0.47, "highest_filled_level_eV": -9.27, "orbital_gap_eV": 7.47, "zero_point_energy_kJ_per_mol": 39.0, "entropy_at_298_K_J_per_mol_K": 268, "strongest_harmonic_infrared_bands_[cm⁻¹,km/mol]": [[745, 27], [783, 9], [911, 177], [1095, 256], [2697, 69]], "atoms_Å": "B 0.000 0.000 0.000; H -0.209 -0.085 -1.164; Cl 1.224 1.085 0.574; Cl -0.923 -0.961 1.110"}}, {"species": "HN=CH2", "name": "methanimine", "formula": "CH3N", "smiles": "C=N", "spin": "singlet"}], "run_times": ["search over shapes, conformers and spins, with the learned potential OrbMol-v2, 3 runs (4 to 9 atoms): 16 to 36 s each on 4 vCPUs (AMD EPYC).", "PBE0-D3(BJ) relaxations and vibrations, in the DFT code, 3 runs (4 to 9 atoms): 31 to 77 s each on 4 vCPUs (AMD EPYC).", "single points in four functionals, with PBE0's charges and bond orders, in the DFT code, 4 runs (4 to 9 atoms): 21 to 54 s each on 4 vCPUs (AMD EPYC).", "CCSD(T) in a triple-zeta basis, and MP2 in a quadruple-zeta one, in the DFT code, 2 runs (9 atoms): 40 to 47 s each on 8 vCPUs (AMD EPYC, Intel Xeon).", "CCSD(T) in a triple-zeta basis, and MP2 in a quadruple-zeta one, in the DFT code, 2 runs (4 to 5 atoms): 10 to 15 s each on 4 vCPUs (AMD EPYC).", "search for the saddle point, with the learned potential OrbMol-v2 (9 atoms): 74 s on 4 vCPUs (AMD EPYC).", "PBE0-D3(BJ) saddle search and vibrations, in the DFT code (9 atoms): 141 s on 4 vCPUs (AMD EPYC)."]}